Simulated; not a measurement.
{"formula": "NaBi2SbO6", "space_group": "R3", "property": "band gap", "method": {"name": "HSE06, without phonons or spin–orbit coupling, but for the values that name the coupling", "program": "dft", "known_error": "In our tests on 56 compounds of Tl, Pb or Bi, HSE06 without spin–orbit coupling missed the measured gap by 0.5 eV on average, and was usually too wide."}, "notes": ["HSE06's band edges were sought on its k-mesh, at points where the ground state's bands lie at or near their edges, and where its own levels pointed to a narrower gap. So a place that symmetry doesn't fix is usually taken from those bands, and is only rough.", "The change that spin–orbit coupling makes to the gap is from HSE06 made self-consistent with it.", "In our tests on 16 gaps under 4 eV, HSE06 with the coupling was 0.2 eV narrower than measured on average, and it can be 1 eV narrower in an ionic crystal.", "Coordinates of k are in the reciprocal axes of the conventional cell."], "structure": {"cell": {"a": 5.812, "c": 14.586}, "sites": [["Na", "3a", 0, 0, 0], ["Bi", "3a", 0, 0, 0.2204], ["Bi", "3a", 0, 0, 0.7216], ["Sb", "3a", 0, 0, 0.5125], ["O", "9b", 0.0303, 0.7559, 0.6054], ["O", "9b", 0.0843, 0.3387, 0.1132]], "relaxed_in": "r²SCAN", "starting_structure": "a calculated one from the Alexandria database"}, "values": {"band_gap_eV": 4.36, "gap_type": "indirect", "valence_top_at": "near k = (0.29, 0, 1.43)", "conduction_bottom_at": "zone-boundary point k = (0, 0.5, 1)", "least_direct_gap_eV": 4.44, "least_direct_gap_at": "zone-boundary point k = (0, 0.5, 1)", "band_gap_with_spin_orbit_eV": 3.72, "least_direct_gap_with_spin_orbit_eV": 3.76}, "ground_state": {"method": "r²SCAN", "program": "dft", "energy_above_hull_meV_per_atom": 28, "band_gap_eV": 3.62, "band_gap_with_spin_orbit_eV": 3.01, "magnetic_order": "none"}, "run_times": {"this_property": ["HSE06 single point with band energies, 2 runs (10 atoms): 13 s (3×3×3 k-mesh, bands at 4 k-points) and 24 s (50 k-points, bands at 5 k-points) on 16 vCPUs (Intel Xeon).", "HSE06+SOC single point with band energies (10 atoms, 3×3×3 k-mesh, bands at 4 k-points): 72 s on 16 vCPUs (Intel Xeon).", "Together these used 29 vCPU-minutes."]}}